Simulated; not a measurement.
{"formula": "AlSb2S4Br", "space_group": "C2/m", "property": "orbital make-up of the electronic states", "method": {"name": "r²SCAN+rVV10, with Löwdin's projections of the states", "program": "our DFT code", "known_error": "In our tests on 61 crystals, our DFT code and VASP agreed within 0.05 eV on a centre and 1 point on a share nine times in ten, but another choice of orbitals often changes a share by 10 to 60% of itself, and typically moves a centre by 0.1 eV, or by 0.3 for an early metal's d and 0.7 for a metal's p."}, "notes": ["Our DFT code projects the states on free atoms' orbitals, made orthogonal by Löwdin's method, and our own script averages over energy, so counts and shares are approximate.", "A shell's centre is the mean energy of the middle 80% of its filled states, over all its element's atoms, and its marks are the means around their 10% and 90% points. Its count includes its share of the bonds, so a formally empty shell has one too.", "Energies are from the valence-band top, and states are counted down to −17 eV. A shell may have gaps between its marks, so its centre is a mean and needn't be a level. Weight in a distant band can pull a mark far out, and the centre too.", "The shares of the highest filled and the lowest empty state are means over any states that are degenerate with them. Those within 0.3 eV can differ, since a flatter band nearby can outweigh that state.", "The rest of the states lies in shells that aren't named, such as most elements' outer s, or in no orbital, as between the atoms.", "These states are calculated without spin–orbit coupling, which would split Br 4p and Sb 5p.", "The remaining notes are on the crystal's structure and ground state.", "The gap in r²SCAN+rVV10 is typically 20 to 30% too narrow, by our tests."], "values": {"filled_shells": {"Al 3p": {"electrons_per_atom": 1.7, "centre_eV": null, "lower_mark_eV": null, "upper_mark_eV": -2.3}, "Sb 5s": {"electrons_per_atom": 1.9, "centre_eV": -8.15, "lower_mark_eV": -13.0, "upper_mark_eV": -1.3}, "Sb 5p": {"electrons_per_atom": 2.3, "centre_eV": null, "lower_mark_eV": null, "upper_mark_eV": -1.9}, "S 3p": {"electrons_per_atom": 4.6, "centre_eV": -3.14, "lower_mark_eV": null, "upper_mark_eV": -1.2}, "Br 4p": {"electrons_per_atom": 5.5, "centre_eV": -1.94, "lower_mark_eV": -4.2, "upper_mark_eV": -0.8}}, "shares_within_0.3_eV_of_the_valence_band_top_percent": {"S 3p": 51, "Br 4p": 22, "Sb 5s": 18, "Sb 5p": 7, "the rest": 2}, "shares_within_0.3_eV_of_the_conduction_band_bottom_percent": {"Sb 5p": 54, "S 3p": 18, "Al 3p": 4, "Br 4p": 2, "Sb 5s": 1, "the rest": 22}, "shares_of_the_highest_filled_state_percent": {"S 3p": 54, "Br 4p": 18, "Sb 5s": 17, "Sb 5p": 8, "Al 3p": 1, "the rest": 2}, "shares_of_the_lowest_empty_state_percent": {"Sb 5p": 52, "S 3p": 15, "Al 3p": 3, "Sb 5s": 1, "Br 4p": 1, "the rest": 28}}, "structure": {"cell": {"a": 12.065, "b": 3.682, "c": 9.397, "beta": 118}, "sites": [["Al", "2a", 0, 0, 0], ["Sb", "4i", 0.2116, 0, 0.7603], ["S", "4i", 0.1579, 0, 0.2794], ["S", "4i", 0.3891, 0, 0.0528], ["Br", "2d", 0, 0.5, 0.5]], "relaxed_in": "r²SCAN+rVV10", "starting_structure": "a calculated one, made by putting other elements into a structure from the Materials Project or the Crystallography Open Database and relaxing it with the learned potential PET-OMat"}, "ground_state": {"method": "r²SCAN+rVV10", "program": "our DFT code", "energy_above_hull_meV_per_atom": 28, "magnetic_order": "none"}, "notes_on_the_results": {"notes": ["Part of Al 3p lies far down, among the s bands, which pull its lower mark down to −14.2 eV, and can pull its centre too, which comes out at −7.74 eV, so neither is given as a value.", "Part of Sb 5p lies far down, among the s bands, which pull its lower mark down to −12.4 eV, and can pull its centre too, which comes out at −4.65 eV, so neither is given as a value.", "Part of S 3p lies far down, among the s bands, which pull its lower mark down to −6.3 eV, so that isn't given as a value."]}, "run_times": {"this_property": ["Our DFT code, r²SCAN+rVV10 single point with density of states (8 atoms, 8×8×8 k-mesh, 16×16×16 k-mesh for the density of states): 89 s on 16 vCPUs (Intel Xeon)."]}}